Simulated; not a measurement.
{"formula": "Rb2TlNpBr6", "space_group": "P2_1/c", "property": "magnetic ground state among collinear orders", "method": {"name": "r²SCAN+rVV10", "program": "dft", "known_error": "On compounds of Ce, Yb and the actinides in our tests, it told rightly whether a magnet has a net moment or is an antiferromagnet in 29 of 41, and gave moments to 30 of 43 that have no magnetic order."}, "notes": ["The moments are spins alone, and a site's is that within a sphere whose radius is about 0.4 of its atom's shortest bond.", "The values with spin–orbit coupling rest on a further run, with no atom moved and the spins started along c. All the others leave it out. A small change in an actinide's spin doesn't show that the coupling matters little.", "A partly filled 5f shell has several states in r²SCAN, and a calculation can end in one that is up to 0.1 eV per atom above the lowest, with another gap and another ranking of the magnetic orders.", "The moments on neptunium are the spins alone, without the orbital moment, which opposes the spin and is usually as large or larger. The real moments on neptunium, and their order, may be quite different, or they may vanish.", "r²SCAN puts the filled 5f levels of neptunium too high and the empty ones too low, so the real gap may be much wider than r²SCAN's, as it was by 1.5 to 2 eV in our tests of three dioxides.", "With spin–orbit coupling a gap in r²SCAN+rVV10 is usually too narrow, so it needn't be nearer the real one than the gap without."], "caution": "Some of these results are doubtful; see the notes after them.", "values": {"magnetic_order": "ferromagnetic", "kind_of_order_is_decided_in_this_method": false, "net_moment_μB_per_formula_unit": 4.0, "magnetisation_T": 0.12, "site_moments_μB": {"Np": 3.75}, "with_spin_orbit": {"sizes_of_spin_moments_μB": {"Np": 3.62}, "net_spin_moment_μB_per_formula_unit": 3.88}, "without_it_on_the_same_k_points": {"sizes_of_spin_moments_μB": {"Np": 3.75}, "net_spin_moment_μB_per_formula_unit": 4.0}, "list_of_orders": [{"order": "spins opposed in none of the Np–Np pairs at 7.65 Å and all at 7.96 Å", "energy_meV_per_magnetic_atom": -0.4}, {"order": "spins opposed in all of the Np–Np pairs at 7.65 Å and none at 7.96 Å", "energy_meV_per_magnetic_atom": -0.3}, {"order": "spins opposed in none of the Np–Np pairs at 7.65 Å and half at 7.96 Å", "energy_meV_per_magnetic_atom": -0.3}, {"order": "spins opposed in all of the Np–Np pairs at 7.65 Å and all at 7.96 Å", "energy_meV_per_magnetic_atom": -0.3}, {"order": "parallel spins", "energy_meV_per_magnetic_atom": 0}]}, "structure": {"cell": {"a": 7.646, "b": 8.715, "c": 13.314, "beta": 121.83}, "sites": [["Rb", "4e", 0.2042, 0.0952, 0.7495], ["Tl", "2a", 0, 0, 0], ["Np", "2d", 0.5, 0, 0.5], ["Br", "4e", 0.1337, 0.1688, 0.4456], ["Br", "4e", 0.2808, 0.7101, 0.4347], ["Br", "4e", 0.3963, 0.0515, 0.2609]], "relaxed_in": "r²SCAN+rVV10", "starting_structure": "a calculated one from the Alexandria database"}, "ground_state": {"method": "r²SCAN+rVV10", "program": "dft", "energy_above_hull_meV_per_atom": 44}, "notes_on_the_results": {"notes": ["By their coarse meshes of k-points, the list's energies can be several meV off.", "The magnetic order is undecided, since the lowest states are too close to rank with confidence. One of them has opposed spins and no net moment, and the values are for another. The spins lie 7.6 Å or more apart and hardly couple, so they would be paramagnetic at all but the lowest temperatures.", "This is the lowest state found from six collinear starts. The list's distances and energies, per Np, are from rougher runs with fewer k-points, on the structure relaxed from parallel spins. With the full k-points, and relaxed only where that promised a gain, the best other state lies 0.1 meV per Np higher. The list leaves out further states, from +0.3 up."]}}